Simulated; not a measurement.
{"formula": "RbCdBr3", "space_group": "Pnma", "property": "lattice thermal conductivity", "of": {"temperature_K": 600}, "method": {"name": "the phonons' Boltzmann equation with three-phonon, four-phonon and isotope scattering, and wave-like tunnelling between branches, on forces from r²SCAN+rVV10", "program": "The DFT code, phono3py 4.13 and FourPhonon 1.3, with our own scripts for the force constants", "known_error": "In our tests near 300 K, some in PBEsol, crystals that were too anharmonic for this method or had imaginary modes came out at 0.3 to 4 times the measured value."}, "notes": ["The crystal is taken as perfectly ordered, and any mixing of its elements on one kind of site, as in a solid solution, would usually lower the conductivity, and greatly if their masses differ widely.", "An element's sites are numbered in the order in which the structure lists them.", "Wavevectors q are in the reciprocal axes of the conventional cell.", "The remaining notes are on the crystal's structure and ground state.", "The gap of a halide in r²SCAN+rVV10 is typically 25 to 35% too narrow, by our tests."], "caution": "Some of these results are doubtful; see the notes after them.", "structure": {"cell": {"a": 9.397, "b": 4.197, "c": 15.585}, "sites": [["Rb", "4c", 0.0719, 0.25, 0.1733], ["Cd", "4c", 0.3358, 0.25, 0.9433], ["Br", "4c", 0.2133, 0.25, 0.7893], ["Br", "4c", 0.3324, 0.25, 0.5047], ["Br", "4c", 0.4722, 0.25, 0.1031]], "relaxed_in": "r²SCAN+rVV10", "starting_structure": "a calculated one from the Materials Project"}, "values": {"conductivity_W_per_m_K": null}, "ground_state": {"method": "r²SCAN+rVV10", "program": "dft", "energy_above_hull_meV_per_atom": 0, "magnetic_order": "none"}, "notes_on_the_results": {"notes": ["The conductivity isn't settled, since in displacements as large as thermal motion's at 600 K the cubic forces are 40.1% of the harmonic ones, and we trust force constants of the lattice at rest only up to 30%. The fitted force constants give no imaginary phonon.", "Its phonons' widths are on average 13.4% of their frequencies, where we trust this perturbation theory only up to 8%. The solution itself came to 0.42 W/(m K), as a mean over directions. That and the figures below may be far off, and count as no values. In our tests, crystals that were too anharmonic mostly came out at 0.4 to 0.9 times their measured conductivities, but CuI at 4 times. The force constants were fitted to the forces in 70 randomly displaced supercells, with Born charges found by perturbation theory with r²SCAN.", "By direction, the solution came to 0.38 W/(m K) along a, 0.56 along b and 0.32 along c.", "The heat capacity is 1.34 MJ/(m³ K). In displacements as large as classical thermal motion's, the cubic forces are 40% of the harmonic ones. The strongest bonds set that figure, which says little of a loosely held atom. Over all the modes, most of which carry little heat, the phonons' widths are on average 13.4% of their frequencies. Four-phonon collisions make 19% of the scattering of those that carry the heat.", "Half of the heat is carried by phonons below 26 cm⁻¹, and nine tenths below 76, in a spectrum that reaches 184. Half is carried by free paths of over 4.1 nm, in modes that hold 1.2% of the heat capacity. Half is carried by phonons that are faster than 1.3 km/s, and half by those that live longer than 2.8 ps. These medians follow whichever modes still carry the heat, so more scattering can raise them.", "By frequency, in steps of 10 cm⁻¹ from zero, the shares of the heat are 7, 29, 23, 12, 9, 5, 4, 3, 2 and 2%, with 5% above 100. By branch, counted from the lowest at each wavevector, the first 6 carry 25, 17, 15, 7, 8 and 3%, and the other 54 together 26%.", "These are the 8 modes with the largest shares of the heat on this mesh of 315 wavevectors, each with its number of equivalent wavevectors, its frequency, speed and lifetime, and their joint share: branch 3 at q = (0, 1/15, 0), ×2, 15 cm⁻¹, 2.8 km/s, 12 ps, 2.9%; branch 3 at q = (1/7, 0, 0), ×2, 12 cm⁻¹, 2.3 km/s, 17 ps, 2.7%; branch 1 at q = (1/7, 1/15, 0), ×4, 9 cm⁻¹, 1.3 km/s, 27 ps, 2.6%; branch 1 at q = (0, 1/15, 0), ×2, 9 cm⁻¹, 1.7 km/s, 25 ps, 2.2%; branch 1 at q = (1/7, 1/15, 1/3), ×8, 14 cm⁻¹, 1.5 km/s, 8.6 ps, 2.2%; branch 5 at q = (0, 1/15, 1/3), ×4, 25 cm⁻¹, 2.6 km/s, 4.6 ps, 2.1%; branch 5 at q = (1/7, 1/15, 1/3), ×8, 28 cm⁻¹, 2.4 km/s, 2.9 ps, 2.0%; branch 4 at q = (1/7, 0, 1/3), ×4, 23 cm⁻¹, 2.4 km/s, 4.8 ps, 2.0%. The modes nearest Γ also stand for the longer waves that the mesh misses, so their shares, and those of the lowest frequencies, depend on the mesh. The four-phonon rates are sampled at random, so the lifetime and share of a mode that is scattered mostly that way can be far off.", "It would be 13% higher without four-phonon scattering, the same with one isotope of each element, and the same by relaxation times, which treat every collision as resisting the flow. Tunnelling between modes gives 48% of it, or 0.20 W/(m K), which is left out of the shares of the heat above. Our own correction for the longest sound waves, which phono3py's mesh samples poorly, gives 7% of the conductivity. In grains of 100 nm, whose walls scatter every phonon, it is 0.40 W/(m K), or 95% as much. That includes 0.20 W/(m K) of tunnelling, which was calculated again with the walls' scattering added to the modes' widths. Of the heat in those grains, tunnelling aside, half is carried below 28 cm⁻¹ and nine tenths below 78, and the lowest three branches carry 54%. With tunnelling, the conductivity within such a grain is 0.36 W/(m K) along a, 0.53 along b and 0.30 along c. Tunnelling isn't calculated again for the mean values without four-phonon scattering and with one isotope of each element, but is held at 0.20 W/(m K).", "By the fitted force constants, the lowest optical mode at Γ is 26 cm⁻¹, moving the atoms mostly along a, with 58% of its kinetic energy on Br (27% on Br2 and 24% on Br3) and 37% on Cd; and the lowest mode of the waves that double the cell, at q = (0, 0, 1/2), is 16 cm⁻¹, moving the atoms mostly along a, with 54% of its kinetic energy on Br (19% on Br2 and 18% on Br3), 27% on Cd and 19% on Rb. Under 40 cm⁻¹ the fit can be off by tens of cm⁻¹, and can hide a weak instability. A mode can be low because its atoms are heavy, so these shares needn't show which atom is held most loosely.", "At 600 K its phonons are strongly damped. Heat then also shifts their frequencies, which is left out, and can change the value by a third or more.", "A separate calculation of its harmonic spectrum, by frozen waves, found no imaginary mode at its own wavevectors.", "The remaining notes are on the crystal's structure and ground state.", "Learned potentials relaxed some other structures of this formula and put them higher, and DFT didn't calculate them, so one may still be lower."]}, "run_times": {"this_property": ["Drawing of randomly displaced supercells: 2 s on 4 vCPUs (AMD EPYC).", "r²SCAN+rVV10 single point, 74 runs: from 7 s (60 atoms, 2 k-points) to 40 s (100 atoms, 4 k-points) on 16 vCPUs (AMD EPYC), summing to 18 min.", "r²SCAN DFPT permittivity and Born charges with their ground state (20 atoms, 16 k-points, further k-points of its own for the field's response): 24 s on 16 vCPUs (AMD EPYC).", "phono3py and FourPhonon, phonon Boltzmann transport with three-phonon scattering and randomly sampled four-phonon processes, after a fit of force constants to given forces (20 atoms, 315 three-phonon q-points): 4.3 min on 16 vCPUs (AMD EPYC).", "Together these used 6.0 vCPU-hours."]}}